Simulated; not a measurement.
{"formula": "SrB2S4", "space_group": "P2_1/c", "property": "point defect", "of": {"defect": "Be on B's site", "site": ["B", "4e", 0.4657, 0.5839, 0.5689]}, "method": {"name": "HSE06 supercell at one k-point, with the atoms held where r²SCAN left them after a search in PBEsol, and corrected for its size", "program": "VASP 6.6.1, with our DFT code for the band gap and the permittivities, and pydefect 0.10.1 for the correction", "known_error": "Only two deep acceptors' levels were checked, which were 0.06 and 0.13 eV deeper than measured; it binds localised holes less deeply than our study in r²SCAN, by up to 2 eV in the widest gaps."}, "notes": ["This Be has no valence electron left to give once the defect's charge is −1, so at +1 the further holes are on the host's atoms. Only the nearest neighbours are listed, so longer bonds may be left out.", "The remaining notes are on the crystal's structure and ground state.", "The gap in r²SCAN is typically 20 to 30% too narrow, by our tests."], "caution": "Some of these results are doubtful; see the notes after them.", "values": {"host_band_gap_eV": 3.83, "stable_charges": [1, 0, -1], "further_charges_may_be_stable": true, "transition_levels": [{"charges": "+1/0", "above_valence_band_eV": 0.29, "below_conduction_band_eV": 3.54}, {"charges": "0/-1", "above_valence_band_eV": 0.39, "below_conduction_band_eV": 3.44}]}, "structure": {"cell": {"a": 6.512, "b": 14.204, "c": 6.12, "beta": 109.98}, "sites": [["Sr", "4e", 0.1889, 0.1032, 0.3043], ["B", "4e", 0.2709, 0.7278, 0.8202], ["B", "4e", 0.4657, 0.5839, 0.5689], ["S", "4e", 0.0857, 0.7389, 0.0062], ["S", "4e", 0.2673, 0.0075, 0.8563], ["S", "4e", 0.3708, 0.5998, 0.8301], ["S", "4e", 0.4724, 0.1957, 0.0609]], "relaxed_in": "r²SCAN", "starting_structure": "a measured one from the Crystallography Open Database"}, "ground_state": {"method": "r²SCAN", "program": "our DFT code", "energy_above_hull_meV_per_atom": 0, "magnetic_order": "none"}, "notes_on_the_results": {"notes": ["Charges from +1 to −1 were calculated, in a supercell of 84 atoms whose images lie 10.3 Å apart. There, at one mean-value k-point, away from Γ, VASP relaxed ten defect structures with PBEsol, and then, with r²SCAN, the best at each charge that the defect held. A relaxation stops, often at its first step in the second functional, once it is predicted to gain under 4 meV more in the first or 8 meV in the second, and that gain is counted. One that runs out of steps may have up to 50 meV left. The size correction (after Kumagai and Oba) uses a static permittivity of 8.4 to 10.9 by axis. Of two sites it is on the one that is lowest at a charge of −1, by 0.20 eV in PBEsol. Its other charges were started only there, and on another site its levels may differ.", "VASP then ran HSE06 on four of the defect's structures and on the perfect cell, with the atoms held. Those are the states that were stable in r²SCAN or might become so, and the hybrid hasn't tested any other charge. The valence-band top is the perfect cell's highest level, moved by r²SCAN's step from its k-point to the true top, and the gap of 3.8 eV is HSE06's by our DFT code.", "As the Fermi level rises through the gap, the defect's charge goes from +1 to 0, then −1. (+1/0) lies 0.29 eV above the valence-band top and 3.54 eV below the conduction-band bottom. (0/−1) lies 0.39 eV above the valence-band top and 3.44 eV below the conduction-band bottom.", "Counting from the valence-band top, the study from r²SCAN's energies, in the same gap, has (0/−1) at 0.69 eV. That study's energy at a charge of 0 isn't plain r²SCAN's, whose self-interaction tends to spread a carrier. The trapped hole's energy is taken from its orbital, as calculated in the same structure without that carrier.", "At a charge of −1, it has 4 S at 2.03 to 2.16 Å, where B had 4 S at 1.88 to 1.97 Å. At a charge of 0, with one unpaired electron and 60% of the atoms' spin on two S, it has 4 S at 2.09 Å and 1 B at 2.52 Å, where B had 4 S at 1.88 to 1.97 Å and 1 B at 2.62 Å. At a charge of +1, it has 4 S at 1.95 to 2.11 Å and 1 B at 2.29 Å, where B had 4 S at 1.88 to 1.97 Å, and lies 0.6 Å off the site, and one S atom has moved 0.8 Å off its site, and two S have formed a bond of 2.16 Å.", "With self-interaction taken out, the study in r²SCAN traps a hole 0.69 eV from the valence-band top, at a charge of 0. Methods can differ by half an eV or more on such a carrier, even on one structure.", "No starting structure put a second hole into the first one's distortion, so a state with two may lie lower than any here, which would deepen its level or add one.", "The charge 0 is stable by only 0.05 eV, which is within this method's error, so it may not be stable at all. HSE06 often makes so wide a gap too narrow, by a few tenths of an eV or, in the widest, by over 2 eV, so levels may lie further from one edge or both than is given, and one just inside the true gap may be missed."]}, "run_times": {"this_property": ["Our DFT code, r²SCAN single point (28 atoms, 20 k-points): 17 s on 4 vCPUs (AMD EPYC).", "Our DFT code, HSE06 single point with band energies (28 atoms, 12 k-points, bands at 1 k-point): 1.8 min on 16 vCPUs (AMD EPYC).", "Our DFT code, r²SCAN single point with band energies (28 atoms, 40 k-points, bands at 4 k-points): 12 s on 16 vCPUs (AMD EPYC).", "Our DFT code, r²SCAN DFPT Γ-point phonons, permittivity and Born charges with their ground state (28 atoms, 20 k-points, 80-point k-mesh for the density and further k-points of its own for the field's response): 2.5 min on 16 vCPUs (AMD EPYC).", "pydefect, finite-size charge corrections, 20 runs: 2 to 7 s each on 4 vCPUs, summing to 74 s.", "Its runs, timed or not, include those on the perfect crystal, and the semilocal search for the defect's structures."]}}